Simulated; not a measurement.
{"formula": "SrCrReO6", "space_group": "P312", "property": "band gap", "method": {"name": "HSE06, without phonons or spin–orbit coupling, but for the values that name the coupling", "program": "dft", "known_error": "In our tests on 44 magnetic insulators of 3d metals, HSE06 missed the measured gap, mostly an edge of absorption, by 0.7 eV on average, and was usually too wide."}, "notes": ["Whether the gap is direct is judged in the zone of the magnetic cell, which is 4 times as large as the crystal's primitive cell and folds its bands.", "That is with the moments along c, and is only an estimate, since a magnet's band edges may be other states in the two methods.", "The remaining notes are on the crystal's structure and ground state.", "r²SCAN+U can choose the wrong magnetic order, or give one to a crystal that really has none."], "structure": {"cell": {"a": 5.142, "c": 5.306}, "sites": [["Sr", "1a", 0, 0, 0], ["Cr", "1d", "1/3", "2/3", 0.5], ["Re", "1f", "2/3", "1/3", 0.5], ["O", "6l", 0.3885, 0.0136, 0.6996]], "relaxed_in": "r²SCAN+U (U = 1 eV on Cr)", "starting_structure": "a calculated one from the Open Quantum Materials Database"}, "values": {"band_gap_eV": 2.49, "gap_type": "indirect", "least_direct_gap_eV": 2.52, "band_gap_with_spin_orbit_eV": 2.43, "sizes_of_the_largest_moments_within_atomic_spheres_μB": {"Cr": 2.42}}, "ground_state": {"method": "r²SCAN+U", "program": "dft", "energy_above_hull_meV_per_atom": 43, "band_gap_eV": 1.41, "band_gap_with_spin_orbit_eV": 1.34, "magnetic_order": "antiferromagnetic"}, "notes_on_the_results": {"notes": ["The gap with spin–orbit coupling is HSE06's, less the 0.06 eV that the coupling takes from the gap in r²SCAN+U on this structure."]}, "run_times": {"this_property": ["HSE06 single point with band energies (36 atoms, 16 k-points, bands at 4 k-points, spin-polarised): 4.2 min on 16 vCPUs (Intel Xeon)."]}}